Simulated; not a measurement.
{"series": "Responses to fields and strains: GaN with 4 Mg on cation sites and 4 X on cation sites, in a cell of 48 formula units, stress-free", "what_changes": "the element X", "about": "These values are gathered from the members' own records, and the series may have further members that aren't given here. A pair of members is compared in the methods that have both. The methods disagree on it if two put it in opposite orders, each by more than any stated margin, and it's otherwise too close to tell if one is within that margin. Signs are counted likewise. A percentage is null where the mean size is within the margin. Agreement between methods doesn't show that they're right.", "quantities": [{"quantity": "the wurtzite phase's static permittivity along c", "methods_and_checks": ["DFT, for one domain at 0 K, from structures that the learned potential PET-MAD proposed. Each functional has its own relaxations. Against measurements, the static permittivity of stress-free cells in r²SCAN+rVV10 had errors of +0 to +1% (2 values) in GaN."], "members": [{"member": "Ti", "r²SCAN+rVV10": 11.87, "r²SCAN": 11.97, "PBEsol": 12.7, "LDA": 12.24, "HSE06": 11.61}, {"member": "Zr", "r²SCAN+rVV10": 12.31, "r²SCAN": 12.4, "PBEsol": 13.15, "LDA": 12.68, "HSE06": 12.12}, {"member": "Hf", "r²SCAN+rVV10": 11.88, "r²SCAN": 11.95, "PBEsol": 12.68, "LDA": 12.22, "HSE06": 11.72}, {"member": "Si", "r²SCAN+rVV10": 10.59, "r²SCAN": 10.7, "PBEsol": 11.27, "LDA": 10.81, "HSE06": 10.39}, {"member": "Ge", "r²SCAN+rVV10": 10.65, "r²SCAN": 10.75, "PBEsol": 11.37, "LDA": 10.88, "HSE06": 10.4}, {"member": "Sn", "r²SCAN+rVV10": 11.14, "r²SCAN": 11.23, "PBEsol": 11.95, "LDA": 11.44, "HSE06": 10.8}], "agreement": {"margin": 0.05, "all methods": {"on_each_member's_sign": {"agree": 6, "disagree": 0}, "on_each_pair's_order": {"agree": 13, "disagree": 0, "too_close_to_tell": 2}}, "r²SCAN against r²SCAN+rVV10": {"on_each_member's_sign": {"agree": 6, "disagree": 0}, "on_each_pair's_order": {"agree": 13, "disagree": 0, "too_close_to_tell": 2}, "mean_difference": 0.0933, "mean_absolute_difference_as_percent_of_the_mean_size": 0.8, "mean_absolute_difference_in_changes_between_members_as_percent_of_their_mean_size": 1.8}, "PBEsol against r²SCAN+rVV10": {"on_each_member's_sign": {"agree": 6, "disagree": 0}, "on_each_pair's_order": {"agree": 14, "disagree": 0, "too_close_to_tell": 1}, "mean_difference": 0.78, "mean_absolute_difference_as_percent_of_the_mean_size": 6.8, "mean_absolute_difference_in_changes_between_members_as_percent_of_their_mean_size": 8.8}, "LDA against r²SCAN+rVV10": {"on_each_member's_sign": {"agree": 6, "disagree": 0}, "on_each_pair's_order": {"agree": 14, "disagree": 0, "too_close_to_tell": 1}, "mean_difference": 0.305, "mean_absolute_difference_as_percent_of_the_mean_size": 2.7, "mean_absolute_difference_in_changes_between_members_as_percent_of_their_mean_size": 9.3}, "HSE06 against r²SCAN+rVV10": {"on_each_member's_sign": {"agree": 6, "disagree": 0}, "on_each_pair's_order": {"agree": 13, "disagree": 0, "too_close_to_tell": 2}, "mean_difference": -0.233, "mean_absolute_difference_as_percent_of_the_mean_size": 2.0, "mean_absolute_difference_in_changes_between_members_as_percent_of_their_mean_size": 8.9}}}, {"quantity": "the wurtzite phase's e33, in C/m²", "methods_and_checks": ["DFT, for one domain at 0 K, from structures that the learned potential PET-MAD proposed. Each functional has its own relaxations. This quantity wasn't checked against measurements in GaN."], "members": [{"member": "Ti", "r²SCAN+rVV10": 0.99, "r²SCAN": 0.92, "PBEsol": 0.97, "LDA": 1.05, "HSE06": 0.94}, {"member": "Zr", "r²SCAN+rVV10": 1.25, "r²SCAN": 1.18, "PBEsol": 1.24, "LDA": 1.31, "HSE06": 1.23}, {"member": "Hf", "r²SCAN+rVV10": 1.25, "r²SCAN": 1.17, "PBEsol": 1.23, "LDA": 1.3, "HSE06": 1.23}, {"member": "Si", "r²SCAN+rVV10": 0.81, "r²SCAN": 0.74, "PBEsol": 0.78, "LDA": 0.85, "HSE06": 0.78}, {"member": "Ge", "r²SCAN+rVV10": 0.82, "r²SCAN": 0.75, "PBEsol": 0.79, "LDA": 0.86, "HSE06": 0.79}, {"member": "Sn", "r²SCAN+rVV10": 0.98, "r²SCAN": 0.91, "PBEsol": 0.94, "LDA": 1.01, "HSE06": 0.94}], "agreement": {"margin": 0.015, "all methods": {"on_each_member's_sign": {"agree": 6, "disagree": 0}, "on_each_pair's_order": {"agree": 12, "disagree": 0, "too_close_to_tell": 3}}, "r²SCAN against r²SCAN+rVV10": {"on_each_member's_sign": {"agree": 6, "disagree": 0}, "on_each_pair's_order": {"agree": 12, "disagree": 0, "too_close_to_tell": 3}, "mean_difference": -0.0717, "mean_absolute_difference_as_percent_of_the_mean_size": 7.0, "mean_absolute_difference_in_changes_between_members_as_percent_of_their_mean_size": 1.4}, "PBEsol against r²SCAN+rVV10": {"on_each_member's_sign": {"agree": 6, "disagree": 0}, "on_each_pair's_order": {"agree": 12, "disagree": 0, "too_close_to_tell": 3}, "mean_difference": -0.025, "mean_absolute_difference_as_percent_of_the_mean_size": 2.5, "mean_absolute_difference_in_changes_between_members_as_percent_of_their_mean_size": 5.4}, "LDA against r²SCAN+rVV10": {"on_each_member's_sign": {"agree": 6, "disagree": 0}, "on_each_pair's_order": {"agree": 12, "disagree": 0, "too_close_to_tell": 3}, "mean_difference": 0.0467, "mean_absolute_difference_as_percent_of_the_mean_size": 4.6, "mean_absolute_difference_in_changes_between_members_as_percent_of_their_mean_size": 6.3}, "HSE06 against r²SCAN+rVV10": {"on_each_member's_sign": {"agree": 6, "disagree": 0}, "on_each_pair's_order": {"agree": 12, "disagree": 0, "too_close_to_tell": 3}, "mean_difference": -0.0317, "mean_absolute_difference_as_percent_of_the_mean_size": 3.1, "mean_absolute_difference_in_changes_between_members_as_percent_of_their_mean_size": 6.0}}}, {"quantity": "the wurtzite phase's d33 with its plane clamped, in pm/V", "methods_and_checks": ["DFT, for one domain at 0 K, from structures that the learned potential PET-MAD proposed. Each functional has its own relaxations. This quantity wasn't checked against measurements in GaN."], "members": [{"member": "Ti", "r²SCAN+rVV10": 2.91, "r²SCAN": 2.71, "PBEsol": 3.02, "LDA": 3.06, "HSE06": 2.75}, {"member": "Zr", "r²SCAN+rVV10": 3.89, "r²SCAN": 3.7, "PBEsol": 4.09, "LDA": 4.06, "HSE06": 3.84}, {"member": "Hf", "r²SCAN+rVV10": 3.85, "r²SCAN": 3.66, "PBEsol": 4.03, "LDA": 3.99, "HSE06": 3.82}, {"member": "Si", "r²SCAN+rVV10": 2.13, "r²SCAN": 1.96, "PBEsol": 2.18, "LDA": 2.22, "HSE06": 2.06}, {"member": "Ge", "r²SCAN+rVV10": 2.19, "r²SCAN": 2.03, "PBEsol": 2.23, "LDA": 2.27, "HSE06": 2.12}, {"member": "Sn", "r²SCAN+rVV10": 2.79, "r²SCAN": 2.61, "PBEsol": 2.83, "LDA": 2.85, "HSE06": 2.67}], "agreement": {"margin": 0.05, "all methods": {"on_each_member's_sign": {"agree": 6, "disagree": 0}, "on_each_pair's_order": {"agree": 13, "disagree": 0, "too_close_to_tell": 2}}, "r²SCAN against r²SCAN+rVV10": {"on_each_member's_sign": {"agree": 6, "disagree": 0}, "on_each_pair's_order": {"agree": 14, "disagree": 0, "too_close_to_tell": 1}, "mean_difference": -0.182, "mean_absolute_difference_as_percent_of_the_mean_size": 6.1, "mean_absolute_difference_in_changes_between_members_as_percent_of_their_mean_size": 1.9}, "PBEsol against r²SCAN+rVV10": {"on_each_member's_sign": {"agree": 6, "disagree": 0}, "on_each_pair's_order": {"agree": 13, "disagree": 0, "too_close_to_tell": 2}, "mean_difference": 0.103, "mean_absolute_difference_as_percent_of_the_mean_size": 3.5, "mean_absolute_difference_in_changes_between_members_as_percent_of_their_mean_size": 9.2}, "LDA against r²SCAN+rVV10": {"on_each_member's_sign": {"agree": 6, "disagree": 0}, "on_each_pair's_order": {"agree": 13, "disagree": 0, "too_close_to_tell": 2}, "mean_difference": 0.115, "mean_absolute_difference_as_percent_of_the_mean_size": 3.9, "mean_absolute_difference_in_changes_between_members_as_percent_of_their_mean_size": 5.8}, "HSE06 against r²SCAN+rVV10": {"on_each_member's_sign": {"agree": 6, "disagree": 0}, "on_each_pair's_order": {"agree": 14, "disagree": 0, "too_close_to_tell": 1}, "mean_difference": -0.0833, "mean_absolute_difference_as_percent_of_the_mean_size": 2.8, "mean_absolute_difference_in_changes_between_members_as_percent_of_their_mean_size": 6.2}}}, {"quantity": "the wurtzite phase's thickness coupling kt², in %", "methods_and_checks": ["DFT, for one domain at 0 K, from structures that the learned potential PET-MAD proposed. Each functional has its own relaxations. This quantity wasn't checked against measurements in GaN."], "members": [{"member": "Ti", "r²SCAN+rVV10": 2.7, "r²SCAN": 2.3, "PBEsol": 2.5, "LDA": 2.9, "HSE06": 2.4}, {"member": "Zr", "r²SCAN+rVV10": 4.3, "r²SCAN": 3.8, "PBEsol": 4.2, "LDA": 4.5, "HSE06": 4.2}, {"member": "Hf", "r²SCAN+rVV10": 4.4, "r²SCAN": 3.9, "PBEsol": 4.2, "LDA": 4.6, "HSE06": 4.3}, {"member": "Si", "r²SCAN+rVV10": 1.8, "r²SCAN": 1.5, "PBEsol": 1.7, "LDA": 1.9, "HSE06": 1.7}, {"member": "Ge", "r²SCAN+rVV10": 1.9, "r²SCAN": 1.6, "PBEsol": 1.7, "LDA": 2.0, "HSE06": 1.8}, {"member": "Sn", "r²SCAN+rVV10": 2.7, "r²SCAN": 2.3, "PBEsol": 2.5, "LDA": 2.8, "HSE06": 2.6}], "agreement": {"margin": 0.15, "all methods": {"on_each_member's_sign": {"agree": 6, "disagree": 0}, "on_each_pair's_order": {"agree": 12, "disagree": 0, "too_close_to_tell": 3}}, "r²SCAN against r²SCAN+rVV10": {"on_each_member's_sign": {"agree": 6, "disagree": 0}, "on_each_pair's_order": {"agree": 12, "disagree": 0, "too_close_to_tell": 3}, "mean_difference": -0.4, "mean_absolute_difference_as_percent_of_the_mean_size": 13.5, "mean_absolute_difference_in_changes_between_members_as_percent_of_their_mean_size": 7.9}, "PBEsol against r²SCAN+rVV10": {"on_each_member's_sign": {"agree": 6, "disagree": 0}, "on_each_pair's_order": {"agree": 12, "disagree": 0, "too_close_to_tell": 3}, "mean_difference": -0.167, "mean_absolute_difference_as_percent_of_the_mean_size": 5.6, "mean_absolute_difference_in_changes_between_members_as_percent_of_their_mean_size": 4.0}, "LDA against r²SCAN+rVV10": {"on_each_member's_sign": {"agree": 6, "disagree": 0}, "on_each_pair's_order": {"agree": 12, "disagree": 0, "too_close_to_tell": 3}, "mean_difference": 0.15, "mean_absolute_difference_as_percent_of_the_mean_size": 5.1, "mean_absolute_difference_in_changes_between_members_as_percent_of_their_mean_size": 4.5}, "HSE06 against r²SCAN+rVV10": {"on_each_member's_sign": {"agree": 6, "disagree": 0}, "on_each_pair's_order": {"agree": 12, "disagree": 0, "too_close_to_tell": 3}, "mean_difference": -0.133, "mean_absolute_difference_as_percent_of_the_mean_size": 4.5, "mean_absolute_difference_in_changes_between_members_as_percent_of_their_mean_size": 5.0}}}, {"quantity": "the wurtzite phase's C33, in GPa", "methods_and_checks": ["DFT, for one domain at 0 K, from structures that the learned potential PET-MAD proposed. Each functional has its own relaxations. Against measurements, the stiffness of stress-free cells in r²SCAN+rVV10 had errors of −2 to +5% (5 values) in GaN."], "members": [{"member": "Ti", "r²SCAN+rVV10": 341.0, "r²SCAN": 338.0, "PBEsol": 321.0, "LDA": 343.0, "HSE06": 341.0}, {"member": "Zr", "r²SCAN+rVV10": 322.0, "r²SCAN": 319.0, "PBEsol": 303.0, "LDA": 324.0, "HSE06": 320.0}, {"member": "Hf", "r²SCAN+rVV10": 323.0, "r²SCAN": 320.0, "PBEsol": 304.0, "LDA": 325.0, "HSE06": 321.0}, {"member": "Si", "r²SCAN+rVV10": 381.0, "r²SCAN": 376.0, "PBEsol": 359.0, "LDA": 384.0, "HSE06": 378.0}, {"member": "Ge", "r²SCAN+rVV10": 374.0, "r²SCAN": 370.0, "PBEsol": 352.0, "LDA": 377.0, "HSE06": 372.0}, {"member": "Sn", "r²SCAN+rVV10": 352.0, "r²SCAN": 348.0, "PBEsol": 332.0, "LDA": 356.0, "HSE06": 351.0}], "agreement": {"margin": 1.5, "all methods": {"on_each_member's_sign": {"agree": 6, "disagree": 0}, "on_each_pair's_order": {"agree": 14, "disagree": 0, "too_close_to_tell": 1}}, "r²SCAN against r²SCAN+rVV10": {"on_each_member's_sign": {"agree": 6, "disagree": 0}, "on_each_pair's_order": {"agree": 14, "disagree": 0, "too_close_to_tell": 1}, "mean_difference": -3.67, "mean_absolute_difference_as_percent_of_the_mean_size": 1.1, "mean_absolute_difference_in_changes_between_members_as_percent_of_their_mean_size": 3.1}, "PBEsol against r²SCAN+rVV10": {"on_each_member's_sign": {"agree": 6, "disagree": 0}, "on_each_pair's_order": {"agree": 14, "disagree": 0, "too_close_to_tell": 1}, "mean_difference": -20.3, "mean_absolute_difference_as_percent_of_the_mean_size": 5.8, "mean_absolute_difference_in_changes_between_members_as_percent_of_their_mean_size": 5.2}, "LDA against r²SCAN+rVV10": {"on_each_member's_sign": {"agree": 6, "disagree": 0}, "on_each_pair's_order": {"agree": 14, "disagree": 0, "too_close_to_tell": 1}, "mean_difference": 2.67, "mean_absolute_difference_as_percent_of_the_mean_size": 0.8, "mean_absolute_difference_in_changes_between_members_as_percent_of_their_mean_size": 3.1}, "HSE06 against r²SCAN+rVV10": {"on_each_member's_sign": {"agree": 6, "disagree": 0}, "on_each_pair's_order": {"agree": 14, "disagree": 0, "too_close_to_tell": 1}, "mean_difference": -1.67, "mean_absolute_difference_as_percent_of_the_mean_size": 0.5, "mean_absolute_difference_in_changes_between_members_as_percent_of_their_mean_size": 3.9}}}]}